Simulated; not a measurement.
{"formula": "TbBiBr6", "space_group": "C2", "property": "Bader charges", "method": {"name": "r²SCAN+rVV10, with Bader's analysis of the density", "program": "our DFT code", "known_error": "In our tests on ten compounds of lanthanides with 4f in the core, our DFT code's charge on the lanthanide was 0.03 to 0.08 e higher than VASP's, and no other element's differed by more."}, "notes": ["A Bader charge is not an oxidation state: in a salt it's usually smaller, and in an alloy it also counts how the atoms share the space.", "Our own script averages the atoms' charges, and gives any maximum of the density on a bond between two like atoms of a non-metal or metalloid to those atoms.", "The values leave out spin–orbit coupling.", "The remaining notes are on the crystal's structure and ground state.", "Tb is calculated as trivalent, with its 4f electrons held in the core, so their moment and levels are left out. Its PAW file is pslibrary's, regenerated with an added f projector that was set by agreement with VASP.", "Without spin–orbit coupling, the gap in r²SCAN+rVV10 of a compound of Pb, Bi or Po can be far wider than the real one, as it is in PbTe and Bi₂Te₃.", "With spin–orbit coupling a gap in r²SCAN+rVV10 is usually too narrow, so it needn't be nearer the real one than the gap without.", "The ground state's values with spin–orbit coupling are our DFT code's without it, plus the changes that VASP finds in r²SCAN, since our DFT code can't add it with our PAW files that hold 4f electrons in the core."], "caution": "The crystal's structure or ground state is in some doubt; see the notes after the results.", "structure": {"cell": {"a": 7.132, "b": 12.337, "c": 6.779, "beta": 110.38}, "sites": [["Tb", "2a", 0, 0, 0], ["Bi", "2a", 0, 0.6673, 0], ["Br", "4c", 0.2413, 0.0032, 0.7493], ["Br", "4c", 0.2375, 0.8369, 0.2573], ["Br", "4c", 0.2499, 0.6603, 0.748]], "relaxed_in": "r²SCAN+rVV10", "starting_structure": "a calculated one from the Open Quantum Materials Database"}, "values": {"mean_charges_e": {"Tb": 2.02, "Bi": 1.52, "Br": -0.59}, "mean_basin_volumes_Å3": {"Tb": 16.4, "Bi": 21.7, "Br": 39.6}}, "ground_state": {"method": "r²SCAN+rVV10", "program": "our DFT code", "energy_above_hull_meV_per_atom": 7, "magnetic_order_without_4f_moments": "none"}, "notes_on_the_results": {"notes": ["The remaining notes are on the crystal's structure and ground state.", "The ground state's band edges weren't searched for again with spin–orbit coupling, so its gap with that may be too wide."]}, "run_times": {"this_property": ["Our DFT code, r²SCAN+rVV10 single point with Bader charges (8 atoms, 135 k-points): 47 s on 4 vCPUs (Intel Xeon)."]}}